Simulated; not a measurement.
{"property": "XPS core-level shifts at a defect", "host": "monoclinic ZrO₂", "formula": "ZrO2", "space_group": "P2_1/c", "defect": "Cl on a site of O next to an interstitial F", "symbol": "Cl_O–F_i(+2)", "charge": 2, "series": ["Core-level shifts of Cl in monoclinic ZrO₂", "Core-level shifts of F in monoclinic ZrO₂", "Core-level shifts of the host's atoms around a guest on a site of O next to an interstitial F in monoclinic ZrO₂"], "method": "Every value is calculated by DFT, and not measured, in the plane-wave PAW program VASP 6.6.1. The cell has 144 sites, on a lattice from r²SCAN in our DFT code, with one mean-value k-point, a cutoff of 410 eV and the PAW files Cl_GW, F, O and Zr_sv. The start is the lowest state of this charge in an earlier search of many sites, shapes and spins, in r²SCAN and HSE06. Its relaxation is in the meta-GGA r²SCAN, as a closed shell. That state's bonds, charges and core levels are used to choose at most three atoms, within 5.5 Å of the defect. On that structure, r²SCAN, the screened hybrid HSE06 and the GGA PBEsol give each one's binding energy as the difference of two total energies (ΔSCF), without and with a whole core hole. Its electron leaves the cell, the valence electrons relax, and the atoms and the other core electrons are held. The hole has no spin, and there is no spin–orbit coupling. Such an energy holds a constant of the PAW file, so only its shift is given, from a reference in the same supercell. Our own code aligns each cell with the perfect one by its far atoms' core levels, and takes out the potential of a charged defect's images, as Kumagai and Oba's point charges (Phys. Rev. B 89, 195205) in the crystal's calculated static permittivity. Bader charges are from critic2, with the smooth valence density summed in the whole density's basins, so they can differ from all-electron ones. The warm-ups start from neutral atoms' density, which in a charged cell draws a harmless warning from VASP's mixer (BRMIX).", "definitions": "A positive shift is to a higher binding energy. It's that between two peaks of one sample, with one Fermi level, in the limit of few defects. A defect that moves the Fermi level also moves all the peaks together, which isn't counted. A charged defect's own potential is counted, with no screening by free carriers or by a nearby defect of the other sign. The initial-state part is from the Kohn–Sham core level in the ground state, and the screening part is the rest, which is negative where the electrons screen the hole better than at the reference. The final state is the one that an SCF with a closed shell reached, and there are no satellites, widths or intensities. Few atoms lie beside a dilute defect, so a shift doesn't show that its peak could be seen. A small v is a vacancy.", "lab_check": "This method missed its lab check, whose mark was a mean miss of 25%. On 36 shifts of a host's atom with one or two known bonds changed, r²SCAN's mean miss was 0.63 eV, or 56% of the measured shifts' mean size (59% in HSE06 and 52% in PBEsol). Of the 34 that were measured at 0.3 eV or more, it gave 33 the right sign and 1 almost no shift, but it gave the smaller shift of Si–H in silicon the wrong sign. All are lines of O, C, Si, Ge or As, so no metal's line was checked, and none was measured at a lone defect in a bulk crystal. They are of the same bond at a surface, at an interface or in a film, where its strain, screening and charge differ. Our shift was too large in 13 of the 14 where our defect was charged (mostly O–H), and too small in 15 of the 22 where it was neutral. On 6 shifts between two forms of a guest, mostly in heavily doped or implanted samples, r²SCAN's mean miss was 2.55 eV (89%), with every sign right. Most of that miss is from two shifts in SiO₂ between forms of opposite charge, which it made about 2.5 times too large.", "known_error": "In our tests in r²SCAN, a cell about twice as large moved 35 shifts at 16 charged defects by a mean 0.02 eV (1.5% of their mean size) and at most 0.08, and 12 shifts at 6 neutral ones by a mean 0.04 eV (6%) and at most 0.15, at a deep defect in silicon. A cutoff of 600 eV with harder PAW files for the light elements moved 20 shifts by a mean 0.01 eV (0.7%). Like atoms' core levels in the perfect cells differ by up to 0.04 eV, and mostly by under 0.01, so a shift of under 0.1 eV means little. Searching 61 defects again, with three times the random moves, found a lower state at 7 of their 183 stable charges (4%).", "lines": [{"line": "Cl 2p", "atom": "Cl1", "which": "the defect's own Cl", "neighbours_in_r²SCAN": "2 O at 1.78 to 2.05 Å and 5 Zr at 2.47 to 3.23 Å", "Bader_charge_in_r²SCAN_e": 0.08, "against": "the line of Cl_O(+1) in the same crystal", "shift_eV": {"r²SCAN": 1.82, "HSE06": 2.06, "PBEsol": 1.73}, "agreement_between_methods": "The three methods agree on the sign. They span 0.33 eV, or 18% of their mean size.", "parts_in_r²SCAN_eV": {"initial_state": 2.2, "screening": -0.38}, "alignment_and_images_included_in_r²SCAN_eV": 0.22, "reference_sites_in_r²SCAN": [{"neighbours": "5 Zr at 2.43 to 3.29 Å and 9 O at 2.64 to 3.04 Å", "Bader_charge_e": -0.68}]}, {"line": "F 1s", "atom": "F2", "which": "the defect's own F", "neighbours_in_r²SCAN": "3 Zr at 2.21 to 2.38 Å, 5 O at 2.42 to 2.66 Å and 1 Cl at 2.53 Å", "Bader_charge_in_r²SCAN_e": -0.81, "against": "the line of F_O(+1) in the same crystal", "shift_eV": {"r²SCAN": -0.71, "HSE06": -0.71, "PBEsol": -0.68}, "agreement_between_methods": "The three methods agree on the sign. They span 0.03 eV, or 4% of their mean size.", "parts_in_r²SCAN_eV": {"initial_state": -0.54, "screening": -0.17}, "alignment_and_images_included_in_r²SCAN_eV": 0.28, "reference_sites_in_r²SCAN": [{"neighbours": "3 Zr at 2.17 to 2.30 Å and 6 O at 2.50 to 2.80 Å", "Bader_charge_e": -0.8}]}, {"line": "Zr 3d", "atom": "Zr7", "which": "the Zr whose bonds the defect changes most, or one of several such, which is on or near a site of its own, 2.4 Å from the nearest part of the defect", "neighbours_in_r²SCAN": "6 O at 2.04 to 2.38 Å, 1 F at 2.38 Å and 1 Cl at 2.47 Å", "Bader_charge_in_r²SCAN_e": 2.62, "against": "the line of Zr in the perfect crystal", "shift_eV": {"r²SCAN": 0.67, "HSE06": 0.73, "PBEsol": 0.62}, "agreement_between_methods": "The three methods agree on the sign. They span 0.11 eV, or 16% of their mean size.", "parts_in_r²SCAN_eV": {"initial_state": 0.72, "screening": -0.05}, "alignment_and_images_included_in_r²SCAN_eV": 0.44, "reference_sites_in_r²SCAN": [{"neighbours": "7 O at 2.05 to 2.27 Å", "Bader_charge_e": 2.66}]}], "structure_in_r²SCAN": {"shape": "One Cl lies between the sites, with 2 O at 1.78 to 2.05 Å and 4 Zr at 2.47 to 3.08 Å. One F lies 0.83 Å from a 3-fold site of O, with 3 Zr at 2.21 to 2.38 Å, 5 O at 2.42 to 2.66 Å and 1 Cl at 2.53 Å. Those two atoms are 2.53 Å apart. The site of O that holds F is of kind 2 of 2, which has 3 Zr at 2.05 to 2.16 Å in the perfect crystal.", "largest_force_eV_per_Å": 0.03, "triplet_above_the_closed_shell_at_this_structure_and_k_point_eV": 3.38, "nearest_and_most_shifted_atoms": {"columns": "atom, x, y and z (Å from the defect's middle), Bader charge (e), and initial-state shift (eV; Cl 2p, F 1s, O 1s and Zr 3d) from its own site in the perfect crystal, or for one of the defect's own atoms from its reference", "rows": ["Cl1 0.201 0.798 -0.960 +0.08 +2.20", "F2 -0.200 -0.798 0.960 -0.81 -0.54", "O3 -0.279 2.419 -0.399 -1.00 +2.23", "O4 0.537 -0.965 -1.954 -1.16 +1.22", "Zr5 1.408 -1.821 -0.159 +2.68 +0.71", "Zr6 0.929 0.493 2.581 +2.67 +0.59", "Zr7 -1.855 0.830 0.418 +2.62 +0.72", "O8 -0.332 -0.895 3.378 -1.28 +0.25", "Zr9 1.867 0.579 -2.882 +2.65 +0.60", "O10 0.196 1.849 -3.288 -1.29 +0.21", "O11 -0.314 -2.906 -0.518 -1.28 +0.28", "O12 2.339 -0.628 1.458 -1.36 +0.57", "O13 -2.760 -0.624 1.579 -1.33 +0.59", "O14 -0.799 1.540 2.079 -1.30 +0.59", "O15 2.533 2.063 -1.410 -1.35 +0.24", "O16 -2.300 -0.635 -1.053 -1.34 +0.39", "O17 -3.219 2.056 1.309 -1.33 +0.64"]}, "references": {"Cl_O(+1)": "One Cl lies 0.68 Å from a 3-fold site of O, with 3 Zr at 2.43 to 2.63 Å and 9 O at 2.64 to 3.04 Å. The site of O that holds Cl is of kind 2 of 2, which has 3 Zr at 2.05 to 2.16 Å in the perfect crystal.", "F_O(+1)": "One F lies on a 3-fold site of O, with 3 Zr at 2.17 to 2.30 Å and 6 O at 2.50 to 2.80 Å. The site of O that holds F is of kind 2 of 2, which has 3 Zr at 2.05 to 2.16 Å in the perfect crystal."}, "primitive_cell_Å": ["5.1534 0.0000 -0.0098", "0.0000 5.2249 0.0000", "-0.8617 0.0000 5.2606"], "supercell_matrix": [[-1, -2, -1], [1, -2, 1], [-2, 1, 1]], "nearest_image_Å": 12.5}, "run_times": ["r²SCAN relaxation in VASP, with core levels and a triplet's single point, 3 runs (144 to 145 atoms): 848 to 2,804 s each on 16 vCPUs (AMD EPYC).", "r²SCAN relaxation of the perfect cell in VASP, with core levels and Bader charges (144 atoms): 405 s on 16 vCPUs (AMD EPYC).", "r²SCAN single point in VASP, and its Bader charges in critic2, 4 runs (144 to 145 atoms): 240 to 341 s each on 16 vCPUs (AMD EPYC).", "r²SCAN single points without a core hole and with each, in VASP, from a semilocal warm-up, 5 runs (144 to 145 atoms): 260 to 964 s each on 16 vCPUs (AMD EPYC, Intel Xeon).", "HSE06 single point without a core hole, in VASP, from a semilocal warm-up, 4 runs (144 to 145 atoms): 642 to 1,397 s each on 16 vCPUs (AMD EPYC, Intel Xeon).", "HSE06 single point with a core hole, in VASP, from a semilocal warm-up, 8 runs (144 to 145 atoms): 791 to 1,559 s each on 16 vCPUs (AMD EPYC, Intel Xeon).", "PBEsol single points without a core hole and with each, in VASP, from a semilocal warm-up, 5 runs (144 to 145 atoms): 167 to 653 s each on 16 vCPUs (AMD EPYC).", "PBEsol single point without a core hole, in VASP, from a semilocal warm-up (144 atoms): 140 s on 16 vCPUs (AMD EPYC)."]}